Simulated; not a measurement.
{"formula": "NiPd3", "space_group": "Pmm2", "property": "relaxed structure and formation energy", "method": {"name": "r²SCAN", "program": "dft", "known_error": "On magnetic metals in our tests, it missed measured formation enthalpies by 0.08 eV per atom and volumes by 2% on average. Its competing phases and elements may have used any of our builds. Put on one zero, their energies agreed within 0.13 meV per atom in nine of ten, but about one magnetic run in fifty ended in another state."}, "notes": ["A learned potential took the relaxation's first steps, and DFT finished it. No distortion of lower symmetry was looked for, except any that an order of spins or orbitals brings, so the crystal may be unstable against one.", "The hull is built from a list of measured and predicted phases of these elements, in the same method. Most of those were relaxed by a learned potential and then loosely by DFT, which in a few left the potential's cell as it was.", "In our tests the cohesive energies of 22 transition metals missed by 0.4 eV per atom on average, and a compound carries its elements' errors in proportion.", "The states at the Fermi level are averaged over about 0.1 eV.", "A label such as Pd1 counts that element's sites, in the structure's order.", "The formation energy is relative to ferromagnetic fcc Ni and fcc Pd (ferromagnetic in r²SCAN, unlike the real metal; the moments lower that metal by about 10 meV per Pd atom).", "r²SCAN can give a metal moments that are too large, or that the real one lacks, and can choose the wrong order."], "structure": {"cell": {"a": 2.723, "b": 4.486, "c": 4.649}, "sites": [["Ni", "1a", 0, 0, 0], ["Pd", "1b", 0, 0.5, 0.3266], ["Pd", "1c", 0.5, 0, 0.4928], ["Pd", "1d", 0.5, 0.5, 0.8326]], "relaxed_in": "r²SCAN", "before_relaxation": {"source": "a calculated one from the Alexandria database", "space_group": "Pmm2", "cell": {"a": 2.756, "b": 4.483, "c": 4.71}, "sites": [["Ni", "1a", 0, 0, 0], ["Pd", "1b", 0, 0.5, 0.3303], ["Pd", "1c", 0.5, 0, 0.4994], ["Pd", "1d", 0.5, 0.5, 0.8397]]}}, "values": {"formation_energy_eV_per_atom": 0.053, "energy_above_hull_meV_per_atom": 76, "cohesive_energy_eV_per_atom": 4.19, "band_gap_eV": 0.0, "states_at_fermi_level_per_eV_per_atom": 1.08, "unenhanced_sommerfeld_coefficient_mJ_per_K2_per_mol_of_atoms": 2.56, "density_g_per_cm3": 11.05, "volume_Å3_per_atom": 14.2, "magnetic_order": "ferromagnetic", "kind_of_order_is_decided_in_this_method": true, "net_moment_μB_per_formula_unit": 1.92, "dimensions_of_bonding": 3, "is_polar": true, "nearest_neighbours_Å": {"Ni–Pd": 2.67, "Pd–Pd": 2.67}, "neighbours": {"Ni": "10 Pd at 2.67 to 2.74 Å and 2 Ni at 2.72 Å [anticuboctahedron]", "Pd1": "10 Pd (2 at 2.67, 4 at 2.72 and 4 at 2.74 Å) and 2 Ni at 2.71 Å [anticuboctahedron]", "Pd2": "4 Ni (2 at 2.67 and 2 at 2.72 Å) and 8 Pd (2 at 2.72 and 6 at 2.74 Å) [anticuboctahedron]", "Pd3": "8 Pd (2 at 2.67, 4 at 2.72 and 2 at 2.74 Å) and 4 Ni at 2.74 Å [anticuboctahedron]"}, "lowest_mixture_of_other_formulas": [{"formula": "Ni2Pd5", "space_group": "I4/mmm", "share_of_atoms": 0.583, "formation_energy_eV_per_atom": -0.02, "structure_is_from": "our own calculations"}, {"formula": "NiPd4", "space_group": "I4/mmm", "share_of_atoms": 0.417, "formation_energy_eV_per_atom": -0.016, "structure_is_from": "Alexandria"}], "energy_above_that_mixture_meV_per_atom": 72}, "notes_on_the_results": {"notes": ["The crystal lies 76 meV per atom above another structure of this formula, one built by analogy with a form of NiPdPt₂, in space group P4/mmm. That structure has a formation energy of −0.023 eV per atom and 14.0 Å³ per atom, and is listed with 4 atoms in its primitive cell. On its own mesh of k-points, that structure's gap is zero in r²SCAN."]}, "run_times": {"relaxation_and_ground_state": ["The learned potential PET-OMat, first guess at the structure, which DFT may not use (4 atoms): 9 s on 4 vCPUs (AMD EPYC).", "r²SCAN single point, 13 runs: from 7 s (4 atoms, 160 k-points, spin-polarised) to 66 s (8 atoms, 360 k-points, spin-polarised, light settings) on 4 vCPUs, summing to 9.7 min.", "r²SCAN single point, 5 runs (spin-polarised): from 23 s (8 atoms, 768 k-points) to 5.7 min (16 atoms, 896 k-points) on 16 vCPUs, summing to 8.0 min.", "r²SCAN relaxation, 8 runs (spin-polarised): from 17 s (4 atoms, 648 k-points, 6 steps) to 9.4 min (16 atoms, 896 k-points, 5 steps) on 16 vCPUs, summing to 15 min.", "r²SCAN single point with band energies (4 atoms, 3,584 k-points, bands at 569 k-points, spin-polarised): 19 s on 16 vCPUs (AMD EPYC).", "Together these used 6.8 vCPU-hours."]}}